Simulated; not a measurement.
{"formula": "BaNbO2N", "space_group": "P4mm", "property": "phonon spectrum", "method": {"name": "harmonic phonons by finite displacements in r²SCAN", "program": "The DFT code for the forces and phonopy 4.13 for the interpolation, with our own scripts for the force constants and sums", "known_error": "In our tests of r²SCAN on insulators without moments, the highest optical frequency at Γ, without any longitudinal shift, was typically 1.3% from the measured one (91 crystals) and the entropy at 298 K 1.2% (62), with nine in ten within about 6 and 4%, but one soft polar mode was 30% too low."}, "notes": ["The force constants are from frozen waves at 10 distinct wavevectors, on a superlattice that is at least 14 Å across.", "The LO–TO splitting is from Born charges and ε∞ found by perturbation theory with r²SCAN.", "The optical frequencies at Γ are without the shift of the longitudinal modes.", "The sums over the modes are given whether or not the crystal survives to each temperature, and leave out anharmonicity and thermal expansion.", "An instability between the calculated wavevectors could be missed, as could a weak one to a uniform strain.", "The Debye temperature is that of a Debye spectrum with the same mean frequency, and can lie far from the usual one, which rests on the sound waves.", "The dispersion's lines are in the reciprocal axes of the conventional cell, and run from Γ up to the wave that doubles the primitive cell. A point with * is interpolated, which is least sure for the lowest branches, and can make a real mode imaginary. At ζ = 0 the longitudinal modes have their shift for that direction.", "The remaining notes are on the crystal's structure and ground state.", "The gap in r²SCAN is typically 20 to 30% too narrow, by our tests."], "values": {"has_imaginary_modes": false, "highest_frequency_cm-1": 949, "optical_frequencies_at_gamma_cm-1": [135, 137, 137, 187, 187, 290, 312, 312, 377, 504, 504, 807], "highest_longitudinal_frequency_at_gamma_cm-1": 922, "frequencies_at_zone_boundary_cm-1": {"R": [75, 92, 95, 134, 168, 176, 248, 313, 348, 362, 375, 449, 465, 632, 926], "Z": [89, 89, 122, 122, 127, 141, 198, 198, 303, 351, 351, 448, 485, 485, 949], "M": [89, 104, 104, 119, 220, 232, 232, 320, 320, 393, 393, 433, 472, 726, 827], "X": [93, 97, 125, 135, 157, 232, 280, 306, 308, 334, 348, 470, 479, 678, 812], "A": [102, 110, 111, 111, 158, 158, 191, 318, 318, 410, 421, 421, 459, 689, 926]}, "dispersion_cm-1": {"(ζ, 0, 0)": {"ζ = 0": [0, 0, 0, 135, 137, 143, 187, 279, 290, 312, 377, 430, 504, 696, 807], "ζ = 1/8*": [37, 38, 67, 135, 139, 157, 202, 279, 295, 314, 373, 435, 502, 700, 807], "ζ = 1/4*": [68, 68, 111, 137, 138, 191, 241, 280, 309, 317, 366, 447, 493, 701, 809], "ζ = 3/8*": [87, 88, 130, 131, 150, 221, 280, 281, 317, 324, 356, 462, 484, 688, 811], "ζ = 1/2": [93, 97, 125, 135, 157, 232, 280, 306, 308, 334, 348, 470, 479, 678, 812]}, "(ζ, ζ, 0)": {"ζ = 0": [0, 0, 0, 135, 137, 143, 187, 279, 290, 312, 377, 430, 504, 696, 807], "ζ = 1/8*": [51, 51, 91, 136, 152, 153, 208, 285, 303, 323, 371, 438, 500, 701, 808], "ζ = 1/4": [82, 85, 117, 155, 169, 206, 232, 284, 336, 353, 360, 446, 491, 703, 816], "ζ = 3/8*": [91, 98, 110, 148, 194, 230, 240, 308, 328, 379, 381, 439, 479, 714, 825], "ζ = 1/2": [89, 104, 104, 119, 220, 232, 232, 320, 320, 393, 393, 433, 472, 726, 827]}, "(0, 0, ζ)": {"ζ = 0": [0, 0, 0, 137, 137, 171, 187, 187, 290, 312, 312, 437, 504, 504, 922], "ζ = 1/8*": [33, 33, 46, 135, 135, 166, 190, 190, 292, 317, 317, 439, 502, 502, 931], "ζ = 1/4*": [61, 61, 86, 130, 130, 157, 194, 194, 296, 331, 331, 442, 496, 496, 945], "ζ = 3/8*": [81, 81, 114, 125, 125, 147, 197, 197, 301, 345, 345, 446, 488, 488, 949], "ζ = 1/2": [89, 89, 122, 122, 127, 141, 198, 198, 303, 351, 351, 448, 485, 485, 949]}}, "density_of_states": {"bin_width_cm-1": 50, "percent_of_modes": [1, 12, 13, 12, 9, 7, 11, 9, 6, 9, 0, 1, 2, 3, 1, 0, 2, 2, 3]}, "mean_frequency_cm-1": 320, "mean_frequency_by_element_cm-1": {"Ba": 107, "Nb": 248, "O": 379, "N": 489}, "debye_temperature_of_the_mean_frequency_K": 615, "widest_gap_cm-1": 81, "branch_groups": [{"branches": 14, "range_cm-1": [0, 726], "kinetic_energy_percent": {"O": 42, "Ba": 21, "Nb": 21, "N": 16}}, {"branches": 1, "range_cm-1": [807, 949], "kinetic_energy_percent": {"N": 77, "O": 14}}], "zero_point_energy_meV_per_atom": 59.6, "vibrational_free_energy_meV_per_atom": {"50 K": 59, "100 K": 57, "200 K": 46, "298 K": 26, "600 K": -72, "1000 K": -258}, "vibrational_entropy_J_per_K_mol_atoms": {"50 K": 1.8, "100 K": 6.4, "200 K": 15.6, "298 K": 22.9, "600 K": 38.2, "1000 K": 50.4}, "isochoric_heat_capacity_J_per_K_mol_atoms": {"50 K": 4.0, "100 K": 9.7, "200 K": 16.7, "298 K": 20.0, "600 K": 23.3, "1000 K": 24.3}, "isochoric_specific_heat_at_298_K_J_per_g_K": 0.361, "mean_on_site_force_constant_N_per_m": {"Ba": 109, "Nb": 477, "O": 163, "N": 253}, "rms_displacement_along_one_axis_at_298_K_Å": {"Ba": 0.079, "Nb": 0.059, "O": 0.088, "N": 0.084}, "rms_displacement_along_one_axis_at_0_K_Å": {"Ba": 0.036, "Nb": 0.032, "O": 0.059, "N": 0.058}, "rms_displacement_by_axis_at_298_K_Å": {"Ba": {"c": 0.087, "perpendicular to c": 0.074}, "Nb": {"c": 0.066, "perpendicular to c": 0.056}, "O": {"c": 0.099, "perpendicular to c": 0.081}, "N": {"c": 0.073, "perpendicular to c": 0.089}}}, "structure": {"cell": {"a": 4.051, "c": 4.468}, "sites": [["Ba", "1a", 0, 0, 0], ["Nb", "1b", 0.5, 0.5, 0.4876], ["O", "2c", 0.5, 0, 0.5597], ["N", "1b", 0.5, 0.5, 0.0855]], "relaxed_in": "r²SCAN", "starting_structure": "a calculated one from the Open Quantum Materials Database"}, "ground_state": {"method": "r²SCAN", "program": "dft", "energy_above_hull_meV_per_atom": 25, "magnetic_order": "none"}, "notes_on_the_results": {"notes": ["The zone's boundary is listed only where a wave doubles the cell. The softest mode there has 84% of its kinetic energy on Ba, and moves the atoms mostly along c. Ba moves furthest.", "The remaining notes are on the crystal's structure and ground state.", "The crystal lies 25 meV per atom above another structure of this formula, one from our own calculations in space group Pmc2_1."]}, "run_times": {"this_property": ["r²SCAN single point, 9 runs (5 atoms, 8×8×8 k-mesh): 13 to 24 s each on 4 vCPUs (AMD EPYC), summing to 3.1 min.", "r²SCAN single point, 48 runs: from 6 s (10 atoms, 256 k-points) to 22 s (20 atoms, 128 k-points) on 16 vCPUs (AMD EPYC), summing to 12 min.", "r²SCAN DFPT permittivity and Born charges with their ground state (5 atoms, 192 k-points, further k-points of its own for the field's response): 22 s on 4 vCPUs (AMD EPYC).", "phonopy, phonon spectrum and thermal properties from given force constants (5 atoms): 1 s on 4 vCPUs (AMD EPYC).", "phonopy, phonon density of states from given force constants (5 atoms): 1 s on 4 vCPUs (AMD EPYC).", "phonopy, phonon dispersion from given force constants (5 atoms): 1 s on 4 vCPUs (AMD EPYC).", "Together these used 3.4 vCPU-hours."]}}